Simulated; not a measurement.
{"formula": "CuGaCr4Se8", "space_group": "F-43m", "property": "magnetic moments under pressure", "method": {"name": "r²SCAN, from cells of slightly less and more volume with the shape and atoms relaxed, at 0 K", "program": "dft", "known_error": "In our tests of r²SCAN on three strongly magnetic metals, the net moment's fall with pressure was within 12% of the measured one in two of them, but three times too small in YFe₂, and in 29 crystals whose d ln m/d ln V was 1 or more, another meta-GGA found no magnetic order in half, and typically differed by a factor of two in the rest."}, "notes": ["The remaining notes are on the crystal's structure and ground state.", "r²SCAN can give a metal moments that are too large, or that the real one lacks, and can choose the wrong order."], "caution": "The crystal's structure or ground state is in some doubt; see the notes after the results.", "structure": {"cell": {"a": 10.495}, "sites": [["Cu", "4a", 0, 0, 0], ["Ga", "4c", 0.25, 0.25, 0.25], ["Cr", "16e", 0.629, 0.629, 0.629], ["Se", "16e", 0.3839, 0.3839, 0.3839], ["Se", "16e", 0.8672, 0.8672, 0.8672]], "relaxed_in": "r²SCAN", "starting_structure": "a calculated one from the Materials Project"}, "values": {"log_moment_slope_with_log_volume": 0.51, "hydrostatic_bulk_modulus_GPa": 78.9}, "ground_state": {"method": "r²SCAN", "program": "dft", "energy_above_hull_meV_per_atom": 0, "magnetic_order": "ferromagnetic", "kind_of_order_is_decided_in_this_method": false}, "notes_on_the_results": {"notes": ["With 2% less and more volume (steps of 0.02 in ln V), and the shape and atoms relaxed, in the same magnetic order, the pressure changes by +1.65 and −1.50 GPa, which is a bulk modulus of 78.9 GPa.", "The integral of the spin density's size, which is 1.02 μB per atom, changes by −1.00% when squeezed and by +1.02% when stretched, so d ln m/d ln V is 0.51. The net moment doesn't change.", "The remaining notes are on the crystal's structure and ground state.", "The magnetic order is undecided, since the lowest states are too close to rank with confidence.", "The gap depends on the order: in r²SCAN and on the same k-points, another state, with opposed spins and no net moment, has a gap of 0.59 eV.", "The ground state's bands, in r²SCAN, touch or overlap only slightly, and that functional can close a real gap."]}, "run_times": {"this_property": ["r²SCAN relaxation in a fixed cell, 3 runs (14 atoms, 7×7×7 k-mesh, spin-polarised): from 33 s (2 steps) to 60 s (4 steps) on 16 vCPUs (AMD EPYC), summing to 2.4 min."]}}